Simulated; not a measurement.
{"formula": "V6C5", "space_group": "P3_112", "property": "dilute substitutional solute", "of": {"solute": "Si"}, "method": {"name": "r²SCAN supercell, relaxed in a fixed cell and corrected for its strain", "program": "dft", "known_error": "In pure non-magnetic metals, plain r²SCAN missed 22 measured heats of solution by 0.13 eV on average and up to 0.5, 32 changes of volume by 0.6 Å³ and up to 3.8, with transition metals' the worst, and 18 bindings with a vacancy by 0.07 eV and up to 0.2, and all three heats at saturation were 0.3 to 0.7 eV too high; no compound was checked."}, "notes": ["An element's sites are numbered in the order in which the structure lists them."], "caution": "The crystal's structure or ground state is in some doubt; see the notes after the results.", "structure": {"cell": {"a": 5.083, "c": 14.3}, "sites": [["V", "6c", 0.1357, 0.2475, 0.4094], ["V", "6c", 0.1109, 0.5844, 0.2509], ["V", "6c", 0.4719, 0.2223, 0.2518], ["C", "3a", 0.1078, 0.8922, "1/3"], ["C", "3a", 0.4439, 0.5561, "1/3"], ["C", "3a", 0.7798, 0.2202, "1/3"], ["C", "3b", 0.4461, 0.5539, "5/6"], ["C", "3b", 0.7798, 0.2202, "5/6"]], "relaxed_in": "r²SCAN", "starting_structure": "a measured one from the Crystallography Open Database"}, "values": {"replaces": "V", "site": ["V", "6c", 0.1357, 0.2475, 0.4094], "heat_of_solution_from_its_element_eV": 2.42, "chemical_potential_of_the_replaced_atom_for_that_heat_from_its_element_eV": -1.21, "heat_of_solution_at_saturation_eV": 2.96, "change_of_volume_Å3_per_solute_atom": -1.0}, "ground_state": {"method": "r²SCAN", "program": "dft", "energy_above_hull_meV_per_atom": 0, "magnetic_order": "none"}, "notes_on_the_results": {"notes": ["One atom of Si took the place of one of V or C in a supercell of 99 atoms that repeats every 8.8 Å, and the atoms were relaxed in the fixed cell. Each of eight unlike sites was calculated.", "Its heat of solution on V1 is 2.42 eV, counted from Si (space group Fd-3m). That is for the growth of the host that favours the solute most, with a chemical potential, counted from the element at 0 K, of −1.21 eV for V, in equilibrium with elemental C. The heat would be 2.53 eV on V2, 2.54 eV on V3, 2.76 eV on C1, 2.76 eV on C3, 2.80 eV on C2, 2.86 eV on C5 and 2.89 eV on C4, in the growth that favours each. So those differences needn't be site preferences. The Si prefers the site of V1 to that of C1 by 1.41 eV where the host is grown poorest in V, and the site of C1 to that of V1 by 0.54 eV where it is poorest in C. At saturation the heat on V1 is 2.96 eV, with chemical potentials, counted from the elements at 0 K, of −0.29 eV for Si and −0.96 eV for V, in equilibrium with solid SiC from the Materials Project and solid V₁₀Si₆C (structure by analogy). That heat depends on how stable solid V₁₀Si₆C really is, for which only a predicted structure was used. The higher the heat at saturation, the less dissolves.", "With the Si on V1, relaxing moves the nearest atoms: 5 C by 0.05 Å inwards on average. The Si stays on the site, and as nearest neighbours has 5 C at 1.87 to 2.03 Å. By the cell's stress and the host's bulk modulus, each atom of Si would shrink the crystal by 1.0 Å³, or 10% of a mean atom's volume. This state has no moments, and no run started with one on the solute.", "On V2 the Si would change the volume by −0.8 Å³, and has 5 C at 1.92 to 2.10 Å. On V3 it would change the volume by −0.8 Å³, and has 5 C at 1.91 to 2.09 Å. On C1 it would change the volume by +9.5 Å³, and has 6 V at 2.21 to 2.26 Å. On C3 it would change the volume by +9.5 Å³, and has 6 V at 2.21 to 2.27 Å.", "No site between the atoms was calculated. Each cell was relaxed again after the Si had been pushed 0.3 Å off its place, so that no symmetry could hold it. That gained no more than 0.02 eV. A lower form may still have been missed. Zero-point motion and the entropy of vibrations are left out.", "The remaining notes are on the crystal's structure and ground state.", "Learned potentials relaxed some other structures of this formula and put them higher, and DFT didn't calculate them, so one may still be lower."]}, "run_times": {"this_property": ["Choice of a supercell: 1 s on 16 vCPUs (Intel Xeon).", "r²SCAN single point (33 atoms, 588 k-points): 97 s on 4 vCPUs (AMD EPYC 9R45).", "r²SCAN single point, 10 runs: from 50 s (33 atoms, 588 k-points) to 18 min (99 atoms, 196 k-points) on 16 vCPUs, summing to 63 min.", "r²SCAN single point, 8 runs (99 atoms): from 5 s (18 k-points, spin-polarised) to 9 s (196 k-points) on one H100 GPU, summing to 54 s.", "r²SCAN relaxation in a fixed cell, 13 runs (99 atoms, 18 k-points): from 66 s to 1.8 min (both of those: 5 steps) on 16 vCPUs (AMD EPYC), summing to 19 min.", "r²SCAN relaxation in a fixed cell, 3 runs (99 atoms, 18 k-points): from 5 s (4 steps) to 5 s (6 steps) on one H100 GPU, summing to 15 s.", "r²SCAN relaxation in a fixed cell, 8 runs (99 atoms, 18 k-points): from 87 s (5 steps) to 1.9 min (6 steps) on 16 vCPUs (AMD EPYC), summing to 14 min.", "Together these used 25 vCPU-hours and 69 s of an H100.", "Its runs, timed or not, include those on the perfect crystal, but not any shared ones behind its elements' energies and its competing phases."]}}